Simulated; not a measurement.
{"formula": "Ag2ZnSnS4", "space_group": "I-42m", "property": "point defect", "of": {"defect": "Zn on Sn's site"}, "method": {"name": "DD-RSH-CAM supercell at one k-point, with the atoms held where r²SCAN left them after a search in PBEsol, and corrected for its size", "program": "VASP 6.6.1, with our DFT code for the band gap and the permittivities, and pydefect 0.10.1 for the correction", "known_error": "This sort of defect wasn't checked systematically, but donors' levels deeper than 0.1 eV were 0.4 eV from measured ones on average, and anion vacancies' 0.2 eV."}, "notes": ["Charges from +4 to −2 were calculated, in a supercell of 48 atoms whose images lie 10.6 Å apart. There, at one mean-value k-point, away from Γ, VASP relaxed 21 defect structures with PBEsol, and then, with r²SCAN, the best at each charge that the defect held. A relaxation stops, often at its first step in the second functional, once it is predicted to gain under 4 meV more in the first or 8 meV in the second, and that gain is counted. One that runs out of steps may have up to 50 meV left. The size correction (after Kumagai and Oba) uses a static permittivity of 8.8 to 10.3 by axis.", "VASP then ran DD-RSH-CAM on four of the defect's structures and on the perfect cell, with the atoms held. Those are the states that were stable in r²SCAN or might become so, and the hybrid hasn't tested any other charge. The valence-band top is the perfect cell's highest level, moved by r²SCAN's step from its k-point to the true top, and the gap of 1.8 eV is DD-RSH-CAM's by our DFT code. These values leave out spin–orbit coupling, which narrows the ground state's gap by 0.02 eV. DD-RSH-CAM's share of exact exchange falls from 100% at short range to 14% at long range, which is the inverse of the crystal's electronic permittivity, and is half way between at 0.4 Å.", "Only the nearest neighbours are listed, so longer bonds may be left out.", "The remaining notes are on the crystal's structure and ground state.", "A real form can lie above another if it is made at high pressure or temperature. DFT can also misrank two forms, as r²SCAN puts rutile above anatase, and hcp Co above bcc.", "r²SCAN puts Cu's and Ag's filled d levels too high, so such a compound's gap is typically 0.6 to 1.1 eV too narrow, and can close."], "caution": "Some of these results are doubtful; see the notes after them.", "values": {"host_band_gap_eV": 1.77, "stable_charges": null, "transition_levels": [{"charges": "-1/-2", "above_valence_band_eV": 0.95, "below_conduction_band_eV": 0.82}]}, "structure": {"cell": {"a": 5.482, "c": 12.202}, "sites": [["Ag", "4d", 0, 0.5, 0.25], ["Zn", "2a", 0, 0, 0], ["Sn", "2b", 0, 0, 0.5], ["S", "8i", 0.2442, 0.2442, 0.1145]], "relaxed_in": "r²SCAN", "starting_structure": "a calculated one from the Materials Project"}, "ground_state": {"method": "r²SCAN", "program": "our DFT code", "energy_above_hull_meV_per_atom": 20, "magnetic_order": "none"}, "notes_on_the_results": {"notes": ["A charge of +1 isn't counted, since its last carriers may belong to the host, and stay near the defect only in so small a cell. But it may be a real state of the defect.", "At a charge of 0 it was run only without spin, between two states that have spin. So a lower state there may have been missed, and the level that skips it isn't settled.", "As the Fermi level rises through the gap, the defect's charge seems to go from +1 to −1, then −2. (+1/−1) isn't settled, and came out 0.40 eV above the valence-band top and 1.37 eV below the conduction-band bottom. It takes more than one electron at once, but there the charge 0 lies 0.02 eV higher, so near that a negative U isn't shown. (−1/−2) lies 0.95 eV above the valence-band top and 0.82 eV below the conduction-band bottom.", "Counting from the valence-band top, the study from r²SCAN's energies, in HSE06's gap of 1.3 eV, has (0/−1) at 0.58 eV; (−1/−2) at 1.04 eV. That puts (0/−1) 0.76 eV and (−1/−2) 0.30 eV below HSE06's conduction-band bottom.", "At a charge of −2, it has 4 S at 2.34 Å, where Sn had 4 S at 2.43 Å. At a charge of −1, with one unpaired electron and 44% of the atoms' spin on four S, it has 4 S at 2.34 Å, where Sn had 4 S at 2.43 Å. At a charge of +1, with one unpaired electron and 49% of the atoms' spin on six S, it has 4 S at 2.33 Å, where Sn had 4 S at 2.43 Å.", "The remaining notes are on the crystal's structure and ground state.", "The crystal lies 20 meV per atom above another structure of this formula, one from Alexandria in space group I-4."]}, "run_times": {"this_property": ["Our DFT code, r²SCAN DFPT permittivity and Born charges with their ground state (8 atoms, 200 k-points, 600-point k-mesh for the density and further k-points of its own for the field's response): 2.7 min on 4 vCPUs (AMD EPYC 9R45).", "Our DFT code, RPA@r²SCAN dielectric matrix at one q-point with its ground state (8 atoms, 4 k-points, 765 empty bands, 150 eV screening cutoff): 13 s on 16 vCPUs (AMD EPYC).", "Our DFT code, DD-RSH-CAM single point (8 atoms, 75 k-points): 32 s on 16 vCPUs (AMD EPYC).", "Our DFT code, DD-RSH-CAM's screened stand-in single point with band energies (8 atoms, 75 k-points, bands at 1 k-point): 46 s on 16 vCPUs (AMD EPYC).", "Our DFT code, HSE06 single point with band energies (8 atoms, 75 k-points, bands at 1 k-point): 33 s on 16 vCPUs (AMD EPYC).", "Our DFT code, r²SCAN single point with band energies (8 atoms, 147 k-points, bands at 4 k-points): 6 s on 4 vCPUs (AMD EPYC).", "Our DFT code, r²SCAN DFPT Γ-point phonons, permittivity and Born charges with their ground state (8 atoms, 200 k-points, 600-point k-mesh for the density and further k-points of its own for the field's response): 5.3 min on 4 vCPUs (Intel Xeon 6975P-C).", "pydefect, finite-size charge corrections, 29 runs: 2 to 4 s each on 4 vCPUs (AMD EPYC), summing to 75 s.", "Its runs, timed or not, include those on the perfect crystal, and the semilocal search for the defect's structures."]}}